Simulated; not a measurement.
{"formula": "CaSn2O4", "space_group": "Imma", "property": "large polarons", "method": {"name": "r²SCAN, by Fröhlich's model and Feynman's solution of it, from the band masses, the Born charges and the vibrations at Γ", "program": "dft", "known_error": "In our tests on six simple semiconductors and halides, the electrons' coupling lay within 20% of the value that follows from measurements in five (listed by Devreese, arXiv:cond-mat/0004497) and was half of it in CuCl (whose measured phonon we took from memory), and holes, edges of d or f bands and compounds of Pb, Bi or Po weren't tested."}, "notes": ["Spin–orbit coupling is left out. Where an edge is made of the levels of Sn, other than s levels, it can change that carrier's mass severalfold, and the other values change with the mass.", "Masses are in electron masses, at the polar phonons' energy from each band edge, and α is the Fröhlich coupling. The model leaves out short-range forces, which can trap a carrier whatever its α.", "Here k is in the reciprocal vectors of the cell that is given.", "The remaining notes are on the crystal's structure and ground state.", "The gap in r²SCAN is typically 20 to 30% too narrow, by our tests."], "caution": "The crystal's structure or ground state is in some doubt; see the notes after the results.", "structure": {"cell": {"a": 6.241, "b": 7.549, "c": 9.138}, "sites": [["Ca", "4a", 0, 0, 0], ["Sn", "4c", 0.25, 0.25, 0.25], ["Sn", "4e", 0, 0.25, 0.6297], ["O", "8h", 0, 0.0687, 0.2475], ["O", "8i", 0.2452, 0.25, 0.0195]], "relaxed_in": "r²SCAN", "starting_structure": "a calculated one from the Alexandria database"}, "values": {"electron_frohlich_coupling": 1.8, "electron_polaron_binding_meV": 98, "electron_polaron_mass_m_e": 0.81, "hole_frohlich_coupling": 2.11, "hole_polaron_binding_meV": 119, "hole_polaron_mass_m_e": 1.3, "mean_longitudinal_polar_phonon_meV": 54}, "ground_state": {"method": "r²SCAN", "program": "dft", "energy_above_hull_meV_per_atom": 119, "magnetic_order": "none"}, "notes_on_the_results": {"notes": ["ε∞ is 4.75 and ε₀ is 14.6, and 1/ε∞ − 1/ε₀, as a mean over directions, is 0.139. The longitudinal polar modes that screen most lie between 14 and 78 meV. One mean stands for them only roughly.", "Electrons, at Γ: the conductivity mass is 0.58, and α uses ⟨√m⟩² = 0.59. Summed over the polar modes, α is 1.80, and with a mean phonon of 53 meV the length √(ħ/2mω) is 11.0 Å. The polaron is bound by 98.2 meV, and its mass is 0.81. Another valley at a point near k = (0.12, 0.5, 0.5), 0.13 eV further from the gap, is left out.", "Holes, at a point near k = (0, 0.6, 0): the conductivity mass is 0.82, and α uses ⟨√m⟩² = 0.88. Summed over the polar modes, α is 2.11, and with a mean phonon of 55 meV the length √(ħ/2mω) is 8.9 Å. The polaron is bound by 119 meV, and its mass is 1.3. With the band's anisotropy, the coupling is taken to add to the polaron's mass as α = 2.45 would in a round band.", "The remaining notes are on the crystal's structure and ground state.", "Learned potentials relaxed some other structures of this formula and put them higher, and DFT didn't calculate them, so one may still be lower."]}, "run_times": {"this_property": ["r²SCAN DFPT Γ-point phonons, permittivity and Born charges with their ground state (14 atoms, 72 k-points, further k-points of its own for the field's response): 2.7 min on 4 vCPUs (Intel Xeon Platinum 8488C).", "r²SCAN single point with band energies, 5 runs (14 atoms, 45 k-points): from 8 s (bands at 1 k-point) to 16 s (bands at 56 k-points) on 4 vCPUs (AMD EPYC), summing to 55 s.", "r²SCAN single point with band energies (14 atoms, 45 k-points, bands at 99 k-points): 12 s on 16 vCPUs (AMD EPYC).", "Together these used 18 vCPU-minutes."]}}